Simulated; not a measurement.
{"subject": "A step of wet etching: the Si–B bond of SiF₃–BH₃⁻, attacked in water by water, with 3 further water molecules", "context": "The cluster is a free molecule that stands for one site of boron-doped silicon, with no lattice to hold it. The etchant is met in rinses and every aqueous bath. Clusters and etchants are crossed systematically, so this needn't be a workable etch, and one step's rate isn't a film's etch rate.", "cluster_smiles": "F[Si:1](F)(F)[BH3-:2]", "etchant_smiles": "[OH2:3]", "numbered_atoms": "1 is the centre, 2 leaves it, and 3 or an atom like it attacks. Protons on N, O, S and halogens are free to move, so the names are of the starting forms.", "total_charge": -1, "method": {"search": "A learned potential (OrbMol-v2), with a correction for the solvent that we fitted to DFT, searched at random for the complexes, intermediates and saddles, with protons passing directly or by way of the other molecules. It kept only paths on which the named etchant breaks the named bond, though a water may bind the centre too, and which leave the cluster's other bonds whole. So an attack by another of the molecules, on another bond or on a capping group may be faster. Most of that search ran on a quicker network that we taught to copy the potential, which then refined the lowest. All structures are closed shells, so no path by way of radicals, or of the solid's own electrons and holes, was searched.", "structures_and_vibrations": "B3LYP-D4 in PySCF, in a C-PCM continuum of water with SMD's radii (but at least 2 Å for metals), then converged the lowest candidates, followed each saddle downhill to both its ends by relaxations in short steps, and gave the vibrations, by differences of its forces. Its basis is def2-SVP on H to F, and def2-TZVP on heavier atoms without the main groups' f functions, with diffuse functions on N, chalcogens and halogens. Every structure, vibration and energy here is from DFT or beyond. ", "energies": "Final energies are single points by PySCF, in the def2-TZVPD basis with density fitting, in SMD's continuum of water at 25 °C, with SMD18's radii for Br and I and at least 2 Å for each metal. Elements past Kr have def2's scalar-relativistic core potentials, and there is no other relativity, no spin–orbit coupling and no counterpoise correction. The second continuum is C-PCM, with 1.2 times the van der Waals radii (1.32 Å for H, and at least 2.4 Å for metals) and no surface tensions. The values in a vacuum are on the same structures. There most ions with two or more negative charges don't bind their last electrons, which only the basis holds in. CCSD(T) is a composite estimate of its basis limit in a vacuum, with ωB97M-V's solvation energy added: Hartree–Fock in quadruple zeta, MP2's correlation extrapolated from triple and quadruple zeta (both by PySCF), and Psi4's DLPNO-CCSD(T) less its local MP2 in triple zeta, with its normal cut-offs, but for a tight one on pairs and looser ones on triples. The bases are jun-cc-pV(n+d)Z for H, B to F and Al to Cl, cc-pwCVnZ for the d block, and aug-cc-pwCVnZ less its highest diffuse shell for the heavier p block, with core potentials from Cu on. The d block's outer cores and the heavier p block's d shells are correlated, and other cores are frozen. On 14 small reactions of ours, the local approximation was 0.014 eV (0.6% of their mean size) from canonical CCSD(T) on average, and at most 0.04 eV (3%), and bound every complex a little too weakly.", "charges_and_bond_orders": "Charges, Wiberg's bond orders (both in intrinsic atomic orbitals) and frontier levels are ωB97M-V's in SMD. Atoms are numbered by their lines in that point's own structure, and angles are in degrees.", "free_energies": "A free energy adds to each method's energy the zero-point and thermal terms of a rigid rotor and harmonic oscillator, with Grimme's free-rotor entropy for soft modes, at 1 mol/L. Each state is the lowest arrangement that was found for it, with no symmetry number or entropy of conformers, so values are for one bond. Changes of conformer and of hydrogen bonds, the moves of protons away from an intermediate's centre or within the reactants' and products' complexes, and a metal's uptake of water are all taken to be fast.", "barriers_and_rates": "The barrier is the largest rise in free energy along the path, from the separate reactants, their complex, or any intermediate that is reached before that rise's top. B3LYP-D4, with estimated thermal terms, judges which minima off the path are so reached. But where such a minimum seemed deep enough to raise the barrier, and its way in lay within about 30 kJ/mol of that top, ωB97M-V at 25 °C settles it for all methods. Every method's barrier is along the path that is lowest by ωB97M-V, which needn't be its own lowest. Rates are Eyring's, with no tunnelling or recrossing. The continuum is that of pure water at 25 °C at every temperature, which is a rough stand-in for a hot or concentrated bath, and its own entropy is counted in the energy. Bringing molecules together costs a gas's entropy here, so a barrier from the separate reactants probably grows too fast with temperature, by roughly 15 kJ/mol in 100 K, and these rates give no reliable activation energy."}, "known_errors": "These calculations missed their check against measurements, in every method. On 31 measured rates of molecules in water, ωB97M-V's barriers are 13 kJ/mol (17%) off on average, which is over a hundredfold in rate. It orders 49 of 53 clearly different pairs of molecules' rates rightly, but its differences are about as far off as the measured ones are large. Against 19 etch rates of Si, Ge and their compounds, each taken as one site's barrier, it's 27 kJ/mol (30%) off, and orders only 16 of 21 clear pairs rightly, so it doesn't predict selectivities. Its 22 activation energies are 30 kJ/mol (51%) too low on average. No molecule tested an oxidation, fluoride's attack on Si, or any bond of Si or Ge but Si–O, and nothing tested HfO₂, ZrO₂, a low-k film or any III–V compound but AlN. In our own tests, three new searches in place of the one, with an earlier and less thorough way of following them up, moved 102 barriers by 4 kJ/mol (6%) on average, 13 of them by over 10, and by at most 26. Converging and vibrating the structures again in a triple-zeta basis on every atom moved 21 smaller cases' barriers by 1.2 kJ/mol (1.4%) on average, and by at most 4. The forces leave out the grid's response. Adding it, on a finer grid, moved 34 structures' free energies by 0.3 kJ/mol on average (0.4% of a typical barrier), and by at most 3.", "separate_reactants": {"about": "The zero of every level is the cluster alone at 1 mol/L, and the etchant together with its waters at 13.8 mol/L, which is pure water's 55.3 shared among such clusters, each in the continuum.", "cluster": {"centre": "Si2", "centre's_charge": 1.78, "centre's_neighbours": [{"atoms": "Si2–B1", "group": "BH₃, which leaves", "length_ang": 1.953, "bond_order": 1.0, "charge": -0.82}, {"atoms": "Si2–F3", "group": "F", "length_ang": 1.636, "bond_order": 0.61, "charge": -0.6, "hydrogen_bonds_accepted": 0, "angle_from_the_leaving_atom": 117}, {"atoms": "Si2–F4", "group": "F", "length_ang": 1.636, "bond_order": 0.61, "charge": -0.6, "hydrogen_bonds_accepted": 0, "angle_from_the_leaving_atom": 117}, {"atoms": "Si2–F5", "group": "F", "length_ang": 1.636, "bond_order": 0.61, "charge": -0.6, "hydrogen_bonds_accepted": 0, "angle_from_the_leaving_atom": 117}], "highest_filled_eV": -9.76, "lowest_empty_eV": 0.882}, "etchant_with_its_waters": {"molecules": "4 H₂O", "highest_filled_eV": -11.552}}, "mechanism": "associative: the centre takes a new group, and the bond breaks afterwards", "lowest_path_found": [{"point": "the reactants' complex", "molecules": "BSiH₃F₃⁻ + 4 H₂O", "free_energy_at_25_C_kJ_per_mol": {"ωB97M-V": 25.5, "PBE0-D3(BJ)": 23.5, "r²SCAN-D4": 22.1, "LC-ωPBE-D3(BJ)": 28.9, "CCSD(T)": 27.1, "ωB97M-V in C-PCM": 30.3}, "energy_without_thermal_terms_by_ωB97M-V_kJ_per_mol": -19.8, "centre": "Si2", "centre's_charge": 1.77, "centre's_neighbours": [{"atoms": "Si2–B5", "group": "BH₃, which leaves", "length_ang": 1.952, "bond_order": 1.0, "charge": -0.8}, {"atoms": "Si2–F1", "group": "F", "length_ang": 1.639, "bond_order": 0.61, "charge": -0.58, "hydrogen_bonds_accepted": 1, "angle_from_the_leaving_atom": 118}, {"atoms": "Si2–F3", "group": "F", "length_ang": 1.641, "bond_order": 0.6, "charge": -0.58, "hydrogen_bonds_accepted": 1, "angle_from_the_leaving_atom": 118}, {"atoms": "Si2–F4", "group": "F", "length_ang": 1.631, "bond_order": 0.63, "charge": -0.59, "hydrogen_bonds_accepted": 0, "angle_from_the_leaving_atom": 117}]}, {"point": "saddle 1", "what": "Between the two ends of its descents, Si2–O9 forms, H15 moves from O7 to O6 and H19 moves from O9 to O7.", "unstable_mode_per_cm": "370i", "that_mode_mostly_changes": ["O7–H15", "O6–H15"], "free_energy_at_25_C_kJ_per_mol": {"ωB97M-V": 121.6, "PBE0-D3(BJ)": 115.6, "r²SCAN-D4": 105.9, "LC-ωPBE-D3(BJ)": 118.2, "CCSD(T)": 135.1, "ωB97M-V in C-PCM": 133.5}, "energy_without_thermal_terms_by_ωB97M-V_kJ_per_mol": 71.5, "centre": "Si2", "centre's_charge": 1.69, "centre's_neighbours": [{"atoms": "Si2–B5", "group": "BH₃, which leaves", "length_ang": 2.008, "bond_order": 0.94, "charge": -0.84}, {"atoms": "Si2–F1", "group": "F", "length_ang": 1.706, "bond_order": 0.53, "charge": -0.6, "hydrogen_bonds_accepted": 1, "angle_from_the_leaving_atom": 126}, {"atoms": "Si2–F3", "group": "F", "length_ang": 1.768, "bond_order": 0.47, "charge": -0.68, "hydrogen_bonds_accepted": 0, "angle_from_the_leaving_atom": 94}, {"atoms": "Si2–F4", "group": "F", "length_ang": 1.677, "bond_order": 0.57, "charge": -0.62, "hydrogen_bonds_accepted": 0, "angle_from_the_leaving_atom": 126}, {"atoms": "Si2–O9", "group": "OH", "length_ang": 1.834, "bond_order": 0.51, "charge": -0.88, "hydrogen_bonds_accepted": 1, "angle_from_the_leaving_atom": 96}], "other_changing_bonds": [{"atoms": "O6–H15", "length_ang": 1.148, "bond_order": 0.48}, {"atoms": "O7–H15", "length_ang": 1.282, "bond_order": 0.36}, {"atoms": "O7–H19", "length_ang": 1.045, "bond_order": 0.63}, {"atoms": "O9–H19", "length_ang": 1.489, "bond_order": 0.22}]}, {"point": "intermediate 1", "what": "an adduct", "molecules": "BSiH₄OF₃²⁻ + H₃O⁺ + 2 H₂O", "free_energy_at_25_C_kJ_per_mol": {"ωB97M-V": 100.4, "PBE0-D3(BJ)": 97.3, "r²SCAN-D4": 89.2, "LC-ωPBE-D3(BJ)": 98.2, "CCSD(T)": 112.8, "ωB97M-V in C-PCM": 112.3}, "energy_without_thermal_terms_by_ωB97M-V_kJ_per_mol": 43.7, "centre": "Si2", "centre's_charge": 1.69, "centre's_neighbours": [{"atoms": "Si2–B5", "group": "BH₃, which leaves", "length_ang": 2.001, "bond_order": 0.95, "charge": -0.85}, {"atoms": "Si2–F1", "group": "F", "length_ang": 1.672, "bond_order": 0.58, "charge": -0.62, "hydrogen_bonds_accepted": 0, "angle_from_the_leaving_atom": 124}, {"atoms": "Si2–F3", "group": "F", "length_ang": 1.822, "bond_order": 0.41, "charge": -0.65, "hydrogen_bonds_accepted": 1, "angle_from_the_leaving_atom": 97}, {"atoms": "Si2–F4", "group": "F", "length_ang": 1.77, "bond_order": 0.46, "charge": -0.68, "hydrogen_bonds_accepted": 0, "angle_from_the_leaving_atom": 97}, {"atoms": "Si2–O9", "group": "OH", "length_ang": 1.737, "bond_order": 0.61, "charge": -0.85, "hydrogen_bonds_accepted": 1, "angle_from_the_leaving_atom": 124}]}, {"point": "saddle 2", "what": "Between the two ends of its descents, H20 moves from O9 to B5.", "unstable_mode_per_cm": "497i", "that_mode_mostly_changes": ["O9–H20", "B5–H20"], "free_energy_at_25_C_kJ_per_mol": {"ωB97M-V": 141.1, "PBE0-D3(BJ)": 135.1, "r²SCAN-D4": 122.7, "LC-ωPBE-D3(BJ)": 136.2, "CCSD(T)": 147.4, "ωB97M-V in C-PCM": 143.8}, "energy_without_thermal_terms_by_ωB97M-V_kJ_per_mol": 90.4, "centre": "Si2", "centre's_charge": 1.72, "centre's_neighbours": [{"atoms": "Si2–B5", "group": "BH₃, which leaves", "length_ang": 2.0, "bond_order": 0.91, "charge": -0.66}, {"atoms": "Si2–F1", "group": "F", "length_ang": 1.666, "bond_order": 0.58, "charge": -0.61, "hydrogen_bonds_accepted": 0, "angle_from_the_leaving_atom": 122}, {"atoms": "Si2–F3", "group": "F", "length_ang": 1.786, "bond_order": 0.42, "charge": -0.64, "hydrogen_bonds_accepted": 1, "angle_from_the_leaving_atom": 97}, {"atoms": "Si2–F4", "group": "F", "length_ang": 1.763, "bond_order": 0.46, "charge": -0.67, "hydrogen_bonds_accepted": 0, "angle_from_the_leaving_atom": 92}, {"atoms": "Si2–O6", "group": "OH", "length_ang": 1.707, "bond_order": 0.66, "charge": -0.89, "hydrogen_bonds_accepted": 1, "angle_from_the_leaving_atom": 125}], "other_changing_bonds": [{"atoms": "B5–H20", "length_ang": 1.61, "bond_order": 0.27}, {"atoms": "O9–H20", "length_ang": 1.448, "bond_order": 0.24}]}, {"point": "intermediate 2", "what": "an adduct", "molecules": "BSiH₅OF₃⁻ + 3 H₂O", "free_energy_at_25_C_kJ_per_mol": {"ωB97M-V": 4.8, "PBE0-D3(BJ)": 9.3, "r²SCAN-D4": -6.4, "LC-ωPBE-D3(BJ)": 2.8, "CCSD(T)": 4.6, "ωB97M-V in C-PCM": 3.5}, "energy_without_thermal_terms_by_ωB97M-V_kJ_per_mol": -51.6, "centre": "Si2", "centre's_charge": 1.95, "centre's_neighbours": [{"atoms": "Si2–B5", "group": "BH₄, which leaves", "length_ang": 2.19, "bond_order": 0.33, "charge": -0.35}, {"atoms": "Si2–F1", "group": "F", "length_ang": 1.676, "bond_order": 0.52, "charge": -0.64, "hydrogen_bonds_accepted": 0, "angle_from_the_leaving_atom": 86}, {"atoms": "Si2–F3", "group": "F", "length_ang": 1.652, "bond_order": 0.58, "charge": -0.61, "hydrogen_bonds_accepted": 0, "angle_from_the_leaving_atom": 123}, {"atoms": "Si2–F4", "group": "F", "length_ang": 1.683, "bond_order": 0.52, "charge": -0.64, "hydrogen_bonds_accepted": 0, "angle_from_the_leaving_atom": 86}, {"atoms": "Si2–O6", "group": "OH", "length_ang": 1.667, "bond_order": 0.7, "charge": -0.9, "hydrogen_bonds_accepted": 1, "angle_from_the_leaving_atom": 128}]}, {"point": "saddle 3", "what": "Between the two ends of its descents, Si2–B5 breaks.", "unstable_mode_per_cm": "122i", "that_mode_mostly_changes": ["Si2–B5"], "free_energy_at_25_C_kJ_per_mol": {"ωB97M-V": 23.6, "PBE0-D3(BJ)": 30.6, "r²SCAN-D4": 13.8, "LC-ωPBE-D3(BJ)": 27.8, "CCSD(T)": 24.4, "ωB97M-V in C-PCM": 24.0}, "energy_without_thermal_terms_by_ωB97M-V_kJ_per_mol": -26.3, "centre": "Si2", "centre's_charge": 2.0, "centre's_neighbours": [{"atoms": "Si2–B5", "group": "BH₄, which leaves", "length_ang": 2.498, "bond_order": 0.2, "charge": -0.37}, {"atoms": "Si2–F1", "group": "F", "length_ang": 1.648, "bond_order": 0.57, "charge": -0.6, "hydrogen_bonds_accepted": 0, "angle_from_the_leaving_atom": 79}, {"atoms": "Si2–F3", "group": "F", "length_ang": 1.655, "bond_order": 0.58, "charge": -0.61, "hydrogen_bonds_accepted": 0, "angle_from_the_leaving_atom": 140}, {"atoms": "Si2–F4", "group": "F", "length_ang": 1.646, "bond_order": 0.58, "charge": -0.6, "hydrogen_bonds_accepted": 0, "angle_from_the_leaving_atom": 79}, {"atoms": "Si2–O6", "group": "OH", "length_ang": 1.642, "bond_order": 0.73, "charge": -0.92, "hydrogen_bonds_accepted": 1, "angle_from_the_leaving_atom": 118}], "other_imaginary_modes_counted_as_real_per_cm": ["15i"]}, {"point": "the products' complex", "molecules": "SiH₃O₂F₃ + BH₄⁻ + 2 H₂O", "free_energy_at_25_C_kJ_per_mol": {"ωB97M-V": -33.3, "PBE0-D3(BJ)": -26.0, "r²SCAN-D4": -46.2, "LC-ωPBE-D3(BJ)": -30.1, "CCSD(T)": -31.4, "ωB97M-V in C-PCM": -27.0}, "energy_without_thermal_terms_by_ωB97M-V_kJ_per_mol": -80.0, "centre": "Si2", "centre's_charge": 2.03, "centre's_neighbours": [{"atoms": "Si2–B5", "group": "BH₄, which leaves", "length_ang": 5.864, "bond_order": 0, "charge": -0.56}, {"atoms": "Si2–F1", "group": "F", "length_ang": 1.635, "bond_order": 0.6, "charge": -0.6, "hydrogen_bonds_accepted": 0}, {"atoms": "Si2–F3", "group": "F", "length_ang": 1.692, "bond_order": 0.51, "charge": -0.65, "hydrogen_bonds_accepted": 0}, {"atoms": "Si2–F4", "group": "F", "length_ang": 1.679, "bond_order": 0.52, "charge": -0.65, "hydrogen_bonds_accepted": 0}, {"atoms": "Si2–O6", "group": "OH₂", "length_ang": 1.721, "bond_order": 0.56, "charge": -0.73, "hydrogen_bonds_accepted": 0}, {"atoms": "Si2–O9", "group": "OH", "length_ang": 1.656, "bond_order": 0.73, "charge": -0.92, "hydrogen_bonds_accepted": 0}]}], "barrier": {"at_25_C_kJ_per_mol": {"ωB97M-V": 141.1, "PBE0-D3(BJ)": 135.1, "r²SCAN-D4": 122.7, "LC-ωPBE-D3(BJ)": 136.2, "CCSD(T)": 147.4, "ωB97M-V in C-PCM": 143.8}, "range_over_the_methods_kJ_per_mol": 24.7, "that_range_as_percent_of_ωB97M-V's_barrier": 18, "by_ωB97M-V_it_runs": "from the separate reactants to saddle 2", "its_parts_by_ωB97M-V_kJ_per_mol": {"energy_in_a_vacuum": 87.6, "the_continuum": 2.8, "zero_point_energy": 4.3, "thermal_enthalpy": -3.1, "minus_T_times_entropy": 49.5}, "the_same_rise_by_the_structures'_B3LYP-D4_kJ_per_mol": 131.4}, "rates": [{"celsius": 25, "barrier_by_ωB97M-V_kJ_per_mol": 141.1, "log10_of_the_rate_per_second_in_pure_water": {"ωB97M-V": -11.9, "PBE0-D3(BJ)": -10.9, "r²SCAN-D4": -8.7, "LC-ωPBE-D3(BJ)": -11.1, "CCSD(T)": -13.0, "ωB97M-V in C-PCM": -12.4}}, {"celsius": 80, "barrier_by_ωB97M-V_kJ_per_mol": 150.6, "log10_of_the_rate_per_second_in_pure_water": {"ωB97M-V": -9.4, "PBE0-D3(BJ)": -8.5, "r²SCAN-D4": -6.7, "LC-ωPBE-D3(BJ)": -8.7, "CCSD(T)": -10.3, "ωB97M-V in C-PCM": -9.8}}, {"celsius": 160, "barrier_by_ωB97M-V_kJ_per_mol": 164.5, "log10_of_the_rate_per_second_in_pure_water": {"ωB97M-V": -6.9, "PBE0-D3(BJ)": -6.1, "r²SCAN-D4": -4.7, "LC-ωPBE-D3(BJ)": -6.3, "CCSD(T)": -7.6, "ωB97M-V in C-PCM": -7.2}}], "net_reaction": {"about": "That bond's reaction with the neutral reagent, between separate molecules in the continuum with no explicit water, each at 1 mol/L but for water, which is pure. Against eight measured equilibria, ωB97M-V's net reactions are 28 kJ/mol (109%) too favourable for the four in which HF replaces a borate's OH, and 6 (47%) off on average for the rest.", "smiles": "O + [BH3-][Si](F)(F)F >> O[Si](F)(F)F + [BH4-]", "free_energy_at_25_C_kJ_per_mol": {"ωB97M-V": -49.4, "PBE0-D3(BJ)": -39.8, "r²SCAN-D4": -55.2, "LC-ωPBE-D3(BJ)": -42.0, "CCSD(T)": -54.5, "ωB97M-V in C-PCM": -45.7}, "energy_without_thermal_terms_by_ωB97M-V_kJ_per_mol": -34.8}, "other_saddles_or_held_points": {"about": "These are the structures' own B3LYP-D4 energies, with no thermal terms, above the reactants' complex. None is on the paths above.", "list": [{"between": ["the reactants' complex", "an adduct"], "is_a_saddle": true, "energy_kJ_per_mol": 69.9, "changing_bonds_ang": ["Si–F 1.73", "Si–O 1.91"]}, {"between": ["intermediate 2", "an adduct"], "is_a_saddle": true, "energy_kJ_per_mol": 112.5, "changing_bonds_ang": ["B–H 1.66", "O–H 1.35"]}, {"between": ["the reactants' complex", "intermediate 2"], "is_a_saddle": true, "energy_kJ_per_mol": 133.4, "changing_bonds_ang": ["B–H 1.64", "O–H 1.35"]}]}, "starts_in_the_search": 10081, "series": ["SiF₃ bound to a dopant, in which what changes is the group that leaves", "SiF₃–BH₃⁻ with each etchant"], "structures_ang": {"the separate cluster": ["B -0.414 -0.842 -0.609", "Si 0.307 0.628 0.454", "F 0.522 0.365 2.055", "F 1.786 1.196 0.044", "F -0.547 2.022 0.493", "H 0.367 -1.788 -0.513", "H -0.500 -0.452 -1.773", "H -1.520 -1.128 -0.151"], "the reactants' complex": ["F 0.836 -0.870 1.632", "Si 1.443 -1.561 0.275", "F 1.951 -0.227 -0.533", "F 2.867 -2.119 0.843", "B 0.319 -2.838 -0.684", "O -1.874 0.227 -0.975", "O -1.515 0.888 1.681", "O -0.297 3.222 0.861", "O 0.254 1.923 -1.521", "H 0.049 -3.740 0.107", "H -0.702 -2.277 -1.075", "H 0.980 -3.257 -1.632", "H -1.522 -0.676 -1.067", "H -1.136 0.813 -1.274", "H -1.730 0.608 0.756", "H -0.777 0.307 1.928", "H -0.724 2.424 1.263", "H 0.476 3.402 1.417", "H 0.967 1.299 -1.306", "H 0.136 2.453 -0.695"], "saddle 1": ["F 0.721 1.731 -0.649", "Si -0.749 1.548 0.197", "F -0.044 2.650 1.387", "F -1.757 2.814 -0.241", "B -1.149 0.113 1.544", "O 0.988 -1.829 0.313", "O -0.452 -1.693 -1.636", "O 2.770 -0.053 -0.379", "O -1.376 0.635 -1.265", "H -1.828 0.597 2.458", "H -0.075 -0.248 2.063", "H -1.725 -0.867 1.065", "H 1.755 -1.205 0.086", "H 0.463 -1.338 0.999", "H 0.309 -1.826 -0.613", "H -1.185 -2.326 -1.575", "H 3.382 0.213 0.325", "H 2.138 0.692 -0.472", "H -0.867 -0.742 -1.512", "H -1.318 1.132 -2.096"], "intermediate 1": ["F 1.308 3.049 0.244", "Si 0.547 1.584 0.512", "F 1.204 1.117 -1.121", "F -0.260 2.353 1.888", "B 1.358 0.068 1.534", "O 0.530 -0.935 -2.604", "O -1.571 -0.809 -1.137", "O -0.876 -2.176 0.929", "O -1.007 1.507 -0.262", "H 1.764 -0.837 0.798", "H 2.296 0.497 2.220", "H 0.507 -0.383 2.320", "H 0.417 -0.654 -3.525", "H 0.891 -0.145 -2.123", "H -0.812 -0.960 -1.809", "H -1.357 -1.403 -0.329", "H -1.588 -2.295 1.577", "H -0.234 -1.565 1.360", "H -1.410 0.162 -0.799", "H -1.707 1.827 0.329"], "saddle 2": ["F -2.473 -2.082 -0.230", "Si -0.962 -1.405 -0.409", "F -1.432 -0.271 0.888", "F -0.576 -2.718 -1.520", "B -0.583 -0.017 -1.799", "O 0.193 -2.020 0.687", "O 2.247 -0.221 0.998", "O -0.898 2.153 1.865", "O 0.949 1.879 -0.123", "H -1.435 0.018 -2.676", "H -0.860 1.206 -1.414", "H 0.537 -0.080 -2.279", "H 0.624 -2.814 0.337", "H 2.987 -0.565 0.475", "H 1.501 1.135 0.242", "H 1.539 -0.909 0.924", "H -0.555 2.073 2.768", "H -1.142 1.237 1.598", "H 0.379 2.147 0.642", "H -0.041 1.255 -0.974"], "intermediate 2": ["F -0.485 1.019 -2.242", "Si -0.024 1.367 -0.669", "F -1.572 1.768 -0.254", "F 0.557 1.913 0.814", "B 1.372 2.800 -1.560", "O 0.247 -0.242 -0.332", "O -0.926 -3.171 1.845", "O -1.631 -2.182 -0.619", "O 0.933 -1.165 2.143", "H 0.187 3.051 -1.231", "H 1.439 2.918 -2.764", "H 2.088 3.475 -0.853", "H 0.545 -0.461 0.586", "H 1.623 1.598 -1.295", "H -1.696 -3.114 2.430", "H -0.951 -1.461 -0.623", "H -1.390 -2.763 -1.356", "H -1.255 -2.883 0.956", "H 0.681 -0.578 2.872", "H 0.259 -1.890 2.150"], "saddle 3": ["F -0.068 0.612 -1.883", "Si -0.463 1.528 -0.572", "F -1.998 1.723 -1.160", "F -0.525 3.037 0.083", "B 1.871 2.306 -1.001", "O -0.724 0.482 0.666", "O -0.356 -3.348 0.763", "O -2.476 -1.642 0.350", "O 1.179 -1.197 1.469", "H 1.151 2.848 -1.832", "H 2.648 1.515 -1.511", "H 2.356 3.110 -0.220", "H 0.037 -0.087 0.978", "H 1.183 1.551 -0.220", "H -0.571 -3.943 1.498", "H -1.937 -0.819 0.421", "H -2.805 -1.648 -0.562", "H -1.181 -2.824 0.604", "H 1.963 -1.164 0.899", "H 0.716 -2.040 1.230"], "the products' complex": ["F 1.035 -0.732 3.641", "Si -0.219 -0.254 2.705", "F 0.312 1.349 2.797", "F -0.678 -1.851 2.470", "B 0.150 0.201 -3.129", "O 0.053 -0.159 1.009", "O -0.289 -1.947 -0.733", "O 0.851 1.816 -0.347", "O -1.679 0.090 3.405", "H -0.852 0.344 -2.421", "H 0.641 -0.927 -2.959", "H 1.011 1.047 -2.835", "H -1.786 1.015 3.674", "H -0.148 0.334 -4.321", "H 0.376 0.691 0.507", "H -0.097 -0.943 0.341", "H 0.782 1.503 -1.281", "H 0.245 2.573 -0.289", "H -0.064 -1.482 -1.575", "H 0.356 -2.669 -0.657"]}, "run_times": ["search by a learned potential (OrbMol-v2) plus a model of solvation, 2 runs (12 to 20 atoms): 287 to 1,054 s each on 16 vCPUs (AMD EPYC).", "convergence of saddles, with the descents to their ends, by B3LYP-D4 in C-PCM water, in PySCF, 6 runs (20 atoms): 280 to 547 s each on 8 vCPUs (AMD EPYC, Intel Xeon).", "relaxation of the lowest candidates by B3LYP-D4 in C-PCM water, in PySCF, 5 runs (20 atoms): 272 to 414 s each on 8 vCPUs (AMD EPYC).", "vibrations by B3LYP-D4 in C-PCM water, in PySCF, 8 runs (20 atoms): 251 to 380 s each on 16 vCPUs (AMD EPYC).", "def2-TZVPD single points in PySCF, in four functionals in SMD water, and in ωB97M-V also in C-PCM and a vacuum, 15 runs (3 to 20 atoms): 18 to 465 s each on 4 vCPUs (AMD EPYC, Intel Xeon).", "search by a learned potential (OrbMol-v2) plus a model of solvation, 4 runs (3 to 8 atoms): 10 to 93 s each on 4 vCPUs (AMD EPYC).", "relaxation of the lowest candidates by B3LYP-D4 in C-PCM water, in PySCF, 5 runs (3 to 12 atoms): 14 to 133 s each on 4 vCPUs (AMD EPYC).", "vibrations by B3LYP-D4 in C-PCM water, in PySCF, 5 runs (3 to 12 atoms): 7 to 235 s each on 4 vCPUs (AMD EPYC, Intel Xeon)."]}